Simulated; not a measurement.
{"formula": "BiScS3", "space_group": "P2_1/m", "property": "point defect", "of": {"defect": "S vacancy", "site": ["S", "2e", 0.7262, 0.25, 0.9698]}, "method": {"name": "DD-RSH-CAM supercell at one k-point, with the atoms held where r²SCAN+rVV10 left them after a search in PBEsol, and corrected for its size", "program": "VASP 6.6.1, with our DFT code for the band gap and the permittivities, and pydefect 0.10.1 for the correction", "known_error": "Seven anion vacancies' levels were 0.2 eV from measured ones on average."}, "notes": ["Charges from +2 to 0 were calculated, in a supercell of 50 atoms whose images lie 10.0 Å apart. There, at one mean-value k-point, away from Γ, VASP relaxed nine defect structures with PBEsol, and then, with r²SCAN+rVV10, the best at each charge that the defect held. A relaxation stops, often at its first step in the second functional, once it is predicted to gain under 4 meV more in the first or 8 meV in the second, and that gain is counted. One that runs out of steps may have up to 50 meV left. The size correction (after Kumagai and Oba) uses a static permittivity of 13 to 47 by axis. Of three sites it is on the one that is lowest at a charge of +2, by 0.47 and 0.52 eV in PBEsol. Its other charges were started only there, and on another site its levels may differ.", "The remaining notes are on the crystal's structure and ground state.", "Without spin–orbit coupling, the gap in r²SCAN+rVV10 of a compound of Pb, Bi or Po can be far wider than the real one, as it is in PbTe and Bi₂Te₃.", "With spin–orbit coupling a gap in r²SCAN+rVV10 is usually too narrow, so it needn't be nearer the real one than the gap without."], "caution": "Some of these results are doubtful; see the notes after them.", "values": {"host_band_gap_eV": 2.01, "stable_charges": [2, 0], "further_charges_may_be_stable": true, "transition_levels": [{"charges": "+2/0", "above_valence_band_eV": 0.93, "below_conduction_band_eV": 1.08}]}, "structure": {"cell": {"a": 6.365, "b": 3.831, "c": 10.6, "beta": 103.85}, "sites": [["Bi", "2e", 0.1316, 0.25, 0.1599], ["Sc", "2e", 0.2622, 0.25, 0.5174], ["S", "2e", 0.5184, 0.25, 0.3557], ["S", "2e", 0.7262, 0.25, 0.9698], ["S", "2e", 0.9536, 0.25, 0.6301]], "relaxed_in": "r²SCAN+rVV10", "starting_structure": "a calculated one from the Alexandria database"}, "ground_state": {"method": "r²SCAN+rVV10", "program": "our DFT code", "energy_above_hull_meV_per_atom": 50, "magnetic_order": "none"}, "notes_on_the_results": {"notes": ["VASP then ran DD-RSH-CAM on three of the defect's structures and on the perfect cell, with the atoms held. Those are the states that were stable in r²SCAN or might become so, and the hybrid hasn't tested any other charge. The valence-band top is the perfect cell's highest level, moved by r²SCAN's step from its k-point to the true top, and the gap of 2.0 eV is DD-RSH-CAM's by our DFT code. These values leave out spin–orbit coupling, which narrows the ground state's gap by 0.29 eV. DD-RSH-CAM's share of exact exchange falls from 100% at short range to 12% at long range, which is the inverse of the crystal's electronic permittivity, and is half way between at 0.4 Å.", "As the Fermi level rises through the gap, the defect's charge goes from +2 to 0. (+2/0) lies 0.93 eV above the valence-band top and 1.08 eV below the conduction-band bottom. It takes more than one electron at once (negative U), and there the charge +1 lies 0.17 eV higher. No negative state was found to be stable in the gap.", "Counting from the valence-band top, the study from r²SCAN+rVV10's energies, in HSE06's gap of 1.8 eV, has (+2/0) at 0.68 eV. That puts (+2/0) 1.13 eV below HSE06's conduction-band bottom.", "At a charge of +2, its 3 nearest Bi (at first 2.64 to 2.87 Å away) move about 0.2 Å outwards. At a charge of 0, its 3 nearest Bi (at first 2.64 to 2.87 Å away) move about 0.1 Å inwards.", "No run was made at a negative charge, since the search stops where PBEsol shows no level of the defect's own for more electrons, so such a state isn't ruled out.", "The study in r²SCAN has these doubts, which the hybrid hasn't tested. With the Fermi level at the conduction-band bottom, Bi on S's site and a distant vacancy of Bi together cost 1.3 eV less, so there this vacancy may turn into such a pair."]}, "run_times": {"this_property": ["Our DFT code, r²SCAN DFPT permittivity and Born charges with their ground state (10 atoms, 60 k-points, further k-points of its own for the field's response): 23 s on 16 vCPUs (AMD EPYC).", "Our DFT code, RPA@r²SCAN dielectric matrix at one q-point with its ground state (10 atoms, 4 k-points, 1,047 empty bands, 150 eV screening cutoff): 27 s on 16 vCPUs (AMD EPYC).", "Our DFT code, DD-RSH-CAM single point (10 atoms, 60 k-points): 3.0 min on 16 vCPUs (AMD EPYC).", "Our DFT code, DD-RSH-CAM's screened stand-in single point with band energies (10 atoms, 60 k-points, bands at 1 k-point): 2.8 min on 16 vCPUs (AMD EPYC).", "Our DFT code, r²SCAN single point, 2 runs (10 atoms): 9 s (36 k-points) and 20 s (150 k-points) on 4 vCPUs (AMD EPYC).", "Our DFT code, r²SCAN single point with band energies (10 atoms, 36 k-points, bands at 101 k-points): 8 s on 16 vCPUs (AMD EPYC).", "Our DFT code, r²SCAN single point with band energies, 2 runs (10 atoms, 36 k-points): 10 s (bands at 24 k-points) and 13 s (bands at 10 k-points) on 4 vCPUs (AMD EPYC).", "Our DFT code, HSE06 single point with band energies (10 atoms, 60 k-points, bands at 1 k-point): 2.0 min on 16 vCPUs (AMD EPYC).", "Our DFT code, r²SCAN single point with band energies (10 atoms, 80 k-points, bands at 4 k-points): 11 s on 4 vCPUs (AMD EPYC).", "Our DFT code, r²SCAN DFPT Γ-point phonons, permittivity and Born charges with their ground state (10 atoms, 60 k-points, further k-points of its own for the field's response): 32 s on 16 vCPUs (AMD EPYC).", "pydefect, finite-size charge corrections, 10 runs: 2 to 3 s each on 4 vCPUs (AMD EPYC), summing to 26 s.", "Its runs, timed or not, include those on the perfect crystal, and the semilocal search for the defect's structures."]}}